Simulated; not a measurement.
{"formula": "Pb2PdBr6", "space_group": "P2_1/c", "property": "band gap under pressure", "method": {"name": "r²SCAN+rVV10, from cells of slightly less and more volume with the shape and atoms relaxed, at 0 K", "program": "dft", "known_error": "In our tests of r²SCAN on nine mostly stiff crystals without moments, the gap's dE/d ln V was on average 1.0 eV from the measured one and its dE/dP 7 meV per GPa, though a soft crystal's error per GPa can be many times that."}, "notes": ["The slopes leave out spin–orbit coupling, which can change them.", "The remaining notes are on the crystal's structure and ground state.", "In our tests on compounds of Rh, Ir, Pd, Pt or Au with oxygen or a halogen, the gap in r²SCAN+rVV10 was typically 30 to 50% narrower than HSE06's, which may itself be too wide."], "caution": "Some of these results are doubtful; see the notes after them.", "structure": {"cell": {"a": 9.493, "b": 6.612, "c": 8.338, "beta": 90.5}, "sites": [["Pb", "4e", 0.2771, 0.0459, 0.6174], ["Pd", "2a", 0, 0, 0], ["Br", "4e", 0.0537, 0.193, 0.3453], ["Br", "4e", 0.2452, 0.6156, 0.4737], ["Br", "4e", 0.4418, 0.1466, 0.327]], "relaxed_in": "r²SCAN+rVV10", "starting_structure": "a calculated one from the Materials Project"}, "values": {"gap_slope_with_pressure_meV_per_GPa": -34.0, "gap_slope_with_log_volume_eV": 0.93, "least_direct_gap_slope_with_log_volume_eV": 0.95, "hydrostatic_bulk_modulus_GPa": 27.4}, "ground_state": {"method": "r²SCAN+rVV10", "program": "dft", "energy_above_hull_meV_per_atom": 1, "band_gap_eV": 1.34, "band_gap_with_spin_orbit_eV": 1.31, "magnetic_order": "none"}, "notes_on_the_results": {"notes": ["With 2% less and more volume (steps of 0.02 in ln V), and the shape and atoms relaxed, the pressure changes by +0.58 and −0.51 GPa, which is a bulk modulus of 27.4 GPa. Each 1% of volume changes a by 0.39%, b by 0.53% and c by 0.08%, and the angles too.", "The r²SCAN+rVV10 gap changes by −18 meV when squeezed and by +19 meV when stretched, so dE/d ln V is 0.93 eV and dE/dP is −34.0 meV per GPa.", "The least direct gap changes by −19 meV when squeezed and by +19 meV when stretched, so its dE/d ln V is 0.95 eV and its dE/dP is −34.6 meV per GPa.", "A slope of under 1 eV in the volume is within the method's error, so even its sign is unsure."]}, "run_times": {"this_property": ["r²SCAN+rVV10 relaxation in a fixed cell, 9 runs (18 atoms, 72 k-points): from 14 s (1 step) to 38 s (6 steps) on 16 vCPUs (AMD EPYC), summing to 3.2 min.", "r²SCAN+rVV10 single point with band energies, 3 runs (18 atoms, 24 k-points): from 11 s (bands at 40 k-points) to 12 s (bands at 41 k-points) on 16 vCPUs (AMD EPYC), summing to 35 s.", "Together these used 60 vCPU-minutes."]}}